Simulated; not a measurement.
{"material": "amorphous SiO₂/largely crystalline HfO₂ with an oxide layer of 75% Dy and 25% Ce", "family": "dipole layers between amorphous silica and largely crystalline hafnia", "design": {"dopant": "Ce", "codopant": "Dy", "share": 75}, "added_cations_1e14_per_cm2": {"Ce": 1.81, "Dy": 5.44}, "method": "Learned potentials made this structure. NEP89 quenched the two films, and PET-MAD relaxed them, and then, with every mass set to 25 u, melted the middle of the stack at 5000 K, held it at 3200 K for 4.5 ps, cooled it to 1400 K in 9 ps and then to 100 K, and relaxed it. r²SCAN in our DFT code at 500 eV (PAW, Γ point, dipole correction) then relaxed it for up to 12 steps, towards 0.12 eV/Å. Atoms tagged 0 stayed where the potentials put them, and those tagged 2 moved as one body. The undoped stacks' and crystalline oxides' values were calculated beforehand in our DFT code, with the same PAW files. A threshold shift is the vacuum step of a blank, which is the same stack with a layer of HfO₂, less this stack's. The learned potential is poor for open 4f shells, so it melted Y in place of Dy, and only the DFT relaxation tells the two apart. There Dy is trivalent, with its 4f electrons held in the core, so their levels are left out of the gap.", "check_against_measurements": "This method missed its check: for six elements, differences between mean shifts were 0.32 V off, where 0.25 was allowed and predicting no change gives 0.44. That supports a large change's direction, and not its size. The other quantities are unchecked. No measured shift was compared for Ce. Measured with Dy alone, in other stacks: about −0.25 V from a 1 nm cap, of which an unknown share reached the interface (Van Elshocht et al., Journal of Vacuum Science and Technology B 27, 209, 2009).", "limits": "There is no silicon channel, gate metal or fixed charge, and the layer was put at the interface by hand. The potentials have no explicit long-range electrostatics. PET-MAD's energies favour large dipoles more than r²SCAN's do, so it probably exaggerates differences between layers. The slab's free faces can set its gap. The melt's height is fixed by an assumed volume for each oxide, which the added thickness mostly repeats.", "note": "This is one small glass. Its step scatters from glass to glass by 0.6 to 1.2 V, depending on the layer, so only the mean of many is a prediction. A state's shares are as our DFT code divides it among the atoms, and another division would give other shares.", "caution": "Some of these results are doubtful; see the notes after them.", "zero_of_the_shifts": "The blank only adds HfO₂ to HfO₂, which should shift nothing, yet its vacuum step lies 0.26 ± 0.05 V from that of the stack with no layer, for an unknown cause. So the zero of these shifts is unsure by about that much, and those from the blank were mostly more negative than the measured ones.", "threshold_shift_of_all_cells_V": {"mean": -0.515, "standard_error": 0.065, "cells": 123, "mean_from_the_stack_with_no_layer": -0.246}, "r2SCAN": {"vacuum_step_hafnia_less_silica_eV": -0.565, "slab_gap_eV": 1.259, "highest_filled_state_shares": {"Si": 0.0, "O": 0.95, "Hf": 0.05, "Dy": 0.0, "Ce": 0.0}, "lowest_empty_state_shares": {"Si": 0.0, "O": 0.04, "Hf": 0.0, "Dy": 0.0, "Ce": 0.96}, "threshold_shift_V": -1.23, "largest_force_left_eV_per_angstrom": 0.091, "dopants": {"Ce": {"effective_coordination_number": 4.86, "oxygen_bond_angstrom": 2.244, "share_of_its_oxygens_on_Si": 0.22, "share_of_its_oxygens_on_Hf": 0.56}, "Dy": {"effective_coordination_number": 5.59, "oxygen_bond_angstrom": 2.285, "share_of_its_oxygens_on_Si": 0.46, "share_of_its_oxygens_on_Hf": 0.5}}, "Si_O_Si_bridges": 43, "oxygens_on_one_Si": 10, "O_O_bonds": 0}, "structure_from_the_learned_potentials": {"cell_angstrom": [10.5, 10.5, 29.0], "elements": "Si O O Si O O Si O O O O O O O O O O O Si Si O Si O O O O Si Si O O Si O O Si Si O Si O Si Si O O O O Si Si O O O O O O O Si Si O O O Si Si Si O O Si O O O Si O O O Si O O O O Hf O O O O Hf O O O O Hf O O O O O O Hf O Hf O O Hf O O O O Hf Hf Hf Hf Hf O Hf Hf Hf Hf O Hf Hf Hf O Hf O O O O Hf O Hf O O O O O O O O O O Hf O O Hf O Hf O O Dy Dy O Dy O O O O O O Dy Ce Dy O O O Ce O Dy O O", "tags": "001001101000110110010000100110111011001001111000011011011100100101110101111211211112112222121222212212221121211121221122111221112212122211222112111111111111111111111", "positions_angstrom": [[9.808, 4.388, 6.01], [6.827, 3.411, 7.804], [10.361, 6.899, 11.972], [0.954, 9.727, 6.457], [6.502, 7.398, 5.461], [4.925, 6.7, 9.894], [3.024, 4.502, 9.178], [2.878, 5.903, 8.366], [8.646, 7.346, 9.81], [0.759, 0.532, 5.471], [5.803, 4.938, 6.013], [9.678, 7.114, 7.465], [8.717, 3.116, 12.147], [9.502, 4.694, 14.364], [9.866, 4.404, 7.624], [3.182, 8.429, 9.288], [9.954, 0.912, 11.81], [4.779, 7.23, 7.298], [6.358, 0.833, 6.445], [8.717, 0.09, 11.108], [8.28, 4.0, 5.615], [10.03, 7.358, 5.902], [0.396, 3.266, 5.517], [7.738, 0.859, 7.344], [6.57, 3.943, 10.415], [0.888, 8.255, 5.776], [6.811, 3.658, 6.207], [10.169, 6.869, 10.378], [1.629, 9.396, 11.63], [4.859, 0.7, 7.161], [0.08, 4.049, 9.026], [2.811, 7.139, 11.523], [6.562, 3.799, 13.245], [3.263, 0.778, 7.596], [5.83, 3.258, 9.125], [3.353, 4.824, 10.738], [3.914, 7.117, 8.641], [10.159, 9.804, 7.479], [6.02, 0.191, 12.506], [6.037, 6.415, 6.656], [4.265, 3.652, 8.622], [0.918, 2.996, 12.37], [5.501, 1.793, 9.74], [1.655, 3.718, 8.907], [4.111, 6.19, 11.25], [0.844, 1.93, 6.322], [7.196, 6.24, 7.815], [6.655, 10.052, 5.464], [10.175, 5.834, 5.335], [10.153, 2.247, 15.838], [10.404, 5.333, 9.976], [2.39, 1.992, 6.885], [0.8, 7.796, 9.732], [4.146, 1.257, 10.487], [7.415, 8.677, 5.858], [8.886, 9.116, 11.662], [10.029, 2.84, 9.962], [3.199, 0.824, 9.229], [9.21, 0.554, 7.991], [8.287, 7.394, 8.233], [10.096, 2.494, 11.535], [6.299, 2.237, 5.6], [8.869, 8.301, 5.214], [2.119, 8.32, 10.571], [10.222, 1.77, 7.522], [5.17, 3.244, 15.946], [7.286, 0.669, 11.581], [7.355, 4.116, 11.869], [7.6, 8.695, 7.501], [8.913, 0.28, 9.53], [2.43, 9.941, 7.125], [2.588, 2.69, 12.868], [2.415, 5.786, 19.965], [6.891, 8.156, 18.902], [6.133, 5.638, 20.215], [6.172, 9.119, 23.775], [5.997, 4.076, 17.582], [8.811, 0.307, 14.719], [2.673, 9.122, 23.777], [9.69, 0.121, 20.152], [4.144, 8.166, 18.834], [7.386, 9.447, 14.832], [4.304, 0.812, 17.995], [4.418, 6.716, 21.772], [10.495, 5.613, 17.581], [6.395, 0.154, 20.076], [4.416, 2.718, 23.349], [9.67, 6.68, 23.734], [0.92, 9.441, 21.963], [2.67, 3.867, 23.786], [7.71, 5.424, 18.094], [6.168, 1.426, 23.719], [0.731, 9.482, 15.235], [2.67, 0.056, 22.243], [0.912, 1.471, 21.764], [6.172, 0.057, 22.246], [4.416, 1.466, 21.763], [9.6, 5.326, 19.997], [9.671, 0.06, 22.249], [9.672, 9.124, 23.781], [8.059, 3.715, 16.5], [4.421, 9.439, 21.958], [7.92, 1.47, 21.767], [4.422, 7.972, 23.353], [0.757, 1.169, 19.658], [8.045, 9.774, 19.23], [0.918, 2.718, 23.354], [10.252, 0.36, 16.335], [6.165, 3.867, 23.776], [0.612, 6.676, 19.267], [7.862, 6.626, 19.677], [9.354, 4.118, 18.133], [7.923, 7.973, 23.354], [3.297, 2.271, 11.439], [6.168, 5.307, 22.252], [2.669, 5.308, 22.259], [4.302, 6.289, 19.56], [5.807, 9.783, 15.934], [0.921, 7.975, 23.358], [9.668, 1.428, 23.724], [6.454, 5.973, 15.491], [0.049, 2.814, 18.956], [0.868, 7.002, 14.513], [9.67, 5.31, 22.26], [7.923, 6.719, 21.771], [2.045, 7.9, 15.907], [1.179, 0.3, 17.868], [2.573, 0.247, 20.096], [7.921, 4.193, 21.966], [7.924, 9.441, 21.961], [1.598, 7.896, 17.906], [2.67, 6.68, 23.73], [6.818, 2.529, 18.622], [2.666, 1.425, 23.714], [0.919, 4.194, 21.971], [6.173, 6.677, 23.724], [3.016, 9.757, 18.318], [9.489, 7.947, 19.465], [4.416, 4.19, 21.961], [7.918, 2.721, 23.353], [9.668, 3.87, 23.786], [5.2, 1.794, 19.488], [7.764, 8.098, 16.33], [0.916, 6.721, 21.776], [4.451, 1.034, 15.569], [7.338, 7.478, 12.005], [4.934, 5.828, 17.76], [0.099, 8.832, 13.169], [3.684, 6.87, 15.472], [4.72, 0.135, 11.523], [2.915, 1.652, 14.03], [2.838, 4.228, 13.407], [3.225, 9.507, 16.326], [8.011, 5.549, 11.822], [5.453, 7.74, 16.795], [8.543, 6.277, 15.617], [0.772, 5.31, 13.235], [6.031, 1.01, 13.896], [6.296, 9.163, 13.035], [5.162, 6.175, 12.445], [8.387, 2.724, 14.671], [8.722, 10.478, 17.547], [4.833, 4.986, 14.393], [4.548, 3.597, 19.017], [8.448, 7.821, 13.908]]}, "structure_after_r2SCAN": {"cell_angstrom": [10.5, 10.5, 29.0], "elements": "Si O O Si O O Si O O O O O O O O O O O Si Si O Si O O O O Si Si O O Si O O Si Si O Si O Si Si O O O O Si Si O O O O O O O Si Si O O O Si Si Si O O Si O O O Si O O O Si O O O O Hf O O O O Hf O O O O Hf O O O O O O Hf O Hf O O Hf O O O O Hf Hf Hf Hf Hf O Hf Hf Hf Hf O Hf Hf Hf O Hf O O O O Hf O Hf O O O O O O O O O O Hf O O Hf O Hf O O Dy Dy O Dy O O O O O O Dy Ce Dy O O O Ce O Dy O O", "tags": "001001101000110110010000100110111011001001111000011011011100100101110101111211211112112222121222212212221121211121221122111221112212122211222112111111111111111111111", "positions_angstrom": [[9.808, 4.388, 6.01], [6.827, 3.411, 7.804], [10.33, 6.923, 11.939], [0.954, 9.727, 6.457], [6.502, 7.398, 5.461], [4.923, 6.737, 9.899], [3.016, 4.502, 9.168], [2.878, 5.903, 8.366], [8.625, 7.317, 9.799], [0.759, 0.532, 5.471], [5.803, 4.938, 6.013], [9.678, 7.114, 7.465], [8.635, 3.127, 12.052], [9.289, 4.681, 14.246], [9.866, 4.404, 7.624], [3.15, 8.426, 9.253], [9.834, 0.89, 11.792], [4.779, 7.23, 7.298], [6.358, 0.833, 6.445], [8.586, 0.098, 11.074], [8.28, 4.0, 5.615], [10.03, 7.358, 5.902], [0.396, 3.266, 5.517], [7.738, 0.859, 7.344], [6.536, 3.996, 10.368], [0.888, 8.255, 5.776], [6.811, 3.658, 6.207], [10.13, 6.82, 10.357], [1.478, 9.397, 11.515], [4.859, 0.7, 7.161], [0.062, 4.02, 9.027], [2.787, 7.195, 11.499], [6.488, 3.831, 13.164], [3.263, 0.778, 7.596], [5.817, 3.262, 9.11], [3.342, 4.857, 10.718], [3.914, 7.117, 8.641], [10.159, 9.804, 7.479], [5.918, 0.237, 12.485], [6.037, 6.415, 6.656], [4.265, 3.652, 8.622], [0.815, 2.975, 12.311], [5.467, 1.812, 9.747], [1.643, 3.722, 8.911], [4.064, 6.231, 11.23], [0.844, 1.93, 6.322], [7.196, 6.24, 7.815], [6.655, 10.052, 5.464], [10.175, 5.834, 5.335], [9.998, 2.245, 15.501], [10.336, 5.261, 10.028], [2.39, 1.992, 6.885], [0.787, 7.683, 9.665], [4.087, 1.303, 10.471], [7.415, 8.677, 5.858], [8.699, 9.107, 11.574], [9.998, 2.778, 9.907], [3.164, 0.841, 9.216], [9.21, 0.554, 7.991], [8.287, 7.394, 8.233], [10.011, 2.462, 11.485], [6.299, 2.237, 5.6], [8.869, 8.301, 5.214], [2.054, 8.314, 10.511], [10.222, 1.77, 7.522], [4.998, 3.276, 15.783], [7.172, 0.709, 11.538], [7.309, 4.168, 11.812], [7.6, 8.695, 7.501], [8.854, 0.279, 9.51], [2.43, 9.941, 7.125], [2.467, 2.724, 12.797], [2.065, 5.809, 19.716], [6.549, 8.246, 18.64], [5.81, 5.691, 19.922], [5.822, 9.19, 23.495], [5.76, 4.144, 17.42], [8.716, 0.258, 14.426], [2.324, 9.192, 23.497], [9.335, 0.207, 19.848], [3.849, 8.154, 18.608], [7.291, 9.449, 14.8], [4.035, 0.892, 17.797], [4.069, 6.787, 21.493], [10.178, 5.64, 17.395], [6.088, 0.219, 19.778], [4.067, 2.789, 23.069], [9.32, 6.751, 23.454], [0.571, 9.511, 21.684], [2.32, 3.938, 23.506], [7.413, 5.52, 17.849], [5.818, 1.496, 23.44], [0.632, 9.524, 15.031], [2.321, 0.126, 21.964], [0.563, 1.541, 21.484], [5.823, 0.127, 21.967], [4.066, 1.536, 21.483], [9.259, 5.396, 19.782], [9.322, 0.131, 21.97], [9.322, 9.194, 23.502], [7.87, 3.689, 16.389], [4.072, 9.509, 21.678], [7.571, 1.54, 21.488], [4.072, 8.043, 23.074], [0.455, 1.197, 19.398], [7.73, 9.864, 18.886], [0.568, 2.789, 23.074], [10.093, 0.394, 16.07], [5.815, 3.938, 23.497], [0.301, 6.751, 19.047], [7.524, 6.738, 19.419], [9.047, 4.167, 18.048], [7.573, 8.043, 23.074], [3.225, 2.34, 11.381], [5.819, 5.378, 21.973], [2.319, 5.378, 21.979], [3.961, 6.262, 19.282], [5.675, 9.84, 15.835], [0.571, 8.045, 23.079], [9.319, 1.498, 23.444], [6.271, 6.053, 15.333], [-0.147, 2.859, 18.657], [0.533, 6.975, 14.516], [9.321, 5.381, 21.98], [7.574, 6.789, 21.492], [1.85, 7.924, 15.736], [0.928, 0.295, 17.635], [2.272, 0.303, 19.849], [7.571, 4.263, 21.687], [7.575, 9.512, 21.681], [1.326, 7.926, 17.702], [2.321, 6.75, 23.45], [6.557, 2.659, 18.543], [2.317, 1.496, 23.435], [0.57, 4.264, 21.692], [5.824, 6.747, 23.444], [2.786, 9.799, 18.116], [9.16, 8.027, 19.187], [4.066, 4.26, 21.682], [7.569, 2.792, 23.074], [9.318, 3.94, 23.506], [4.886, 1.887, 19.313], [7.64, 8.096, 16.261], [0.567, 6.792, 21.496], [4.298, 1.062, 15.464], [7.157, 7.489, 11.948], [4.612, 5.845, 17.475], [-0.092, 8.878, 13.041], [3.464, 6.888, 15.238], [4.613, 0.173, 11.513], [2.779, 1.67, 13.94], [2.678, 4.263, 13.336], [3.076, 9.511, 16.155], [7.977, 5.595, 11.79], [5.239, 7.776, 16.609], [8.413, 6.286, 15.487], [0.589, 5.295, 13.219], [5.936, 1.117, 13.832], [6.167, 9.213, 13.012], [5.111, 6.211, 12.423], [8.149, 2.706, 14.524], [8.436, 10.553, 17.169], [4.641, 5.044, 14.339], [4.227, 3.666, 18.777], [8.283, 7.835, 13.812]]}, "notes_on_the_results": {"known_limit": "Where our DFT code holds a lanthanide's 4f shell in the core, it uses pslibrary's PAW files with an added f projector. That projector was set by agreement with VASP, so a repeat in VASP isn't wholly independent. "}, "run_times": ["melt and quench of 2 cells with the learned potential PET-MAD, 64 runs (165 atoms): 2,135 to 6,013 s each on 4 vCPUs (AMD EPYC, Intel Xeon).", "r²SCAN relaxation in our DFT code, 128 runs (165 atoms): 300 to 4,334 s each on 16 vCPUs (AMD EPYC, Intel Xeon).", "HSE06 single point in our DFT code, 4 runs (165 atoms): 596 to 1,143 s each on 16 vCPUs (AMD EPYC, Intel Xeon)."]}